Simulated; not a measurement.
{"material": "amorphous SiO₂/largely crystalline HfO₂ with an oxide layer of 75% Ge and 25% Al", "family": "dipole layers between amorphous silica and largely crystalline hafnia", "design": {"dopant": "Ge", "codopant": "Al", "share": 25}, "added_cations_1e14_per_cm2": {"Al": 1.81, "Ge": 5.44}, "method": "Learned potentials made this structure. NEP89 quenched the two films, and PET-MAD relaxed them, and then, with every mass set to 25 u, melted the middle of the stack at 5000 K, held it at 3200 K for 4.5 ps, cooled it to 1400 K in 9 ps and then to 100 K, and relaxed it. r²SCAN at 500 eV (PAW, Γ point, dipole correction) then relaxed it for up to 12 steps, towards 0.12 eV/Å. Atoms tagged 0 stayed where the potentials put them, and those tagged 2 moved as one body. The undoped stacks' and crystalline oxides' values were calculated beforehand in the DFT code, with the same PAW files. A threshold shift is the vacuum step of a blank, which is the same stack with a layer of HfO₂, less this stack's.", "check_against_measurements": "This method missed its check: for six elements, differences between mean shifts were 0.32 V off, where 0.25 was allowed and predicting no change gives 0.44. That supports a large change's direction, and not its size. The other quantities are unchecked. Measured with Al alone, in other stacks: +40 mV for each 10¹⁴/cm² (Suarez-Segovia et al., IEEE Electron Device Letters), and +0.12 V for 0.56 nm of its oxide (Zheng et al., IEEE Transactions on Electron Devices, 2022). No measured shift was compared for Ge.", "limits": "There is no silicon channel, gate metal or fixed charge, and the layer was put at the interface by hand. The potentials have no explicit long-range electrostatics. PET-MAD's energies favour large dipoles more than r²SCAN's do, so it probably exaggerates differences between layers. The slab's free faces can set its gap. The melt's height is fixed by an assumed volume for each oxide, which the added thickness mostly repeats.", "note": "This is one small glass. Its step scatters from glass to glass by 0.6 to 1.2 V, depending on the layer, so only the mean of many is a prediction. A state's shares are as the DFT code divides it among the atoms, and another division would give other shares.", "zero_of_the_shifts": "The blank only adds HfO₂ to HfO₂, which should shift nothing, yet its vacuum step lies 0.26 ± 0.05 V from that of the stack with no layer, for an unknown cause. So the zero of these shifts is unsure by about that much, and those from the blank were mostly more negative than the measured ones.", "threshold_shift_of_all_cells_V": {"mean": 0.017, "standard_error": 0.077, "cells": 126, "mean_from_the_stack_with_no_layer": 0.277}, "r2SCAN": {"vacuum_step_hafnia_less_silica_eV": -2.667, "slab_gap_eV": 3.565, "highest_filled_state_shares": {"O": 0.95, "Si": 0.01, "Hf": 0.0, "Ge": 0.0, "Al": 0.04}, "lowest_empty_state_shares": {"O": 0.41, "Si": 0.0, "Hf": 0.59, "Ge": 0.01, "Al": 0.0}, "threshold_shift_V": 1.377, "largest_force_left_eV_per_angstrom": 0.105, "dopants": {"Al": {"effective_coordination_number": 3.8, "oxygen_bond_angstrom": 1.746, "share_of_its_oxygens_on_Si": 0.43, "share_of_its_oxygens_on_Hf": 0.43}, "Ge": {"effective_coordination_number": 3.94, "oxygen_bond_angstrom": 1.752, "share_of_its_oxygens_on_Si": 0.35, "share_of_its_oxygens_on_Hf": 0.4}}, "Si_O_Si_bridges": 42, "oxygens_on_one_Si": 12, "O_O_bonds": 0}, "structure_from_the_learned_potentials": {"cell_angstrom": [10.5, 10.5, 29.0], "elements": "O O O Si O Si Si Si Si O O O Si O O Si O O Si O Si O O Si O Si O Si O Si O O O O O Si O O Si O Si O O O O O O Si O O O O O O O Si O Si Si Si Si O Si O O O O O Si O O O O Hf O Hf Hf O O O O O O O O O Hf Hf O O O Hf O Hf O O O O Hf O Hf O O O Hf O Hf Hf O O O O Hf Hf Hf O Hf Hf O Hf O O O Hf Hf Hf O O O Hf O Hf O O O O O O O O Hf O O O O O O Ge O Ge Ge O Al O O Ge O O O O O Ge O O Ge Al O", "tags": "10100111100101111100001100001000111111010101001000010001111010110101010022122122122221112121112222212211211121221221111211112212122111212111122211111111111111111111111", "positions_angstrom": [[3.104, 5.066, 10.096], [8.64, 5.703, 7.572], [2.443, 9.872, 9.126], [5.654, 4.928, 6.762], [6.681, 10.021, 8.872], [6.068, 1.036, 9.187], [1.315, 4.017, 16.162], [4.661, 8.57, 14.796], [1.653, 4.789, 9.326], [6.353, 4.644, 8.209], [8.553, 8.902, 7.454], [10.137, 4.97, 12.818], [1.719, 0.686, 8.553], [9.089, 8.403, 11.797], [5.873, 4.046, 10.893], [10.261, 9.1, 10.867], [4.816, 1.133, 10.224], [0.53, 10.233, 11.705], [2.967, 1.622, 5.984], [2.766, 3.223, 5.673], [8.082, 9.222, 8.951], [2.188, 3.916, 8.042], [7.742, 7.81, 9.716], [1.396, 1.075, 11.472], [8.873, 7.211, 5.425], [7.969, 4.474, 8.419], [9.904, 9.843, 5.413], [2.728, 4.519, 6.627], [0.345, 5.157, 15.652], [0.227, 0.651, 5.954], [0.451, 7.987, 6.795], [4.494, 1.259, 5.491], [3.718, 3.2, 11.749], [9.368, 9.857, 9.712], [8.244, 4.482, 9.956], [2.456, 8.319, 9.503], [1.34, 1.516, 9.888], [6.123, 8.152, 11.691], [8.563, 2.838, 6.031], [2.907, 0.813, 11.974], [8.208, 5.837, 6.001], [7.192, 1.988, 9.868], [2.876, 1.287, 7.578], [5.444, 1.435, 12.809], [8.455, 3.114, 7.645], [5.592, 3.574, 5.897], [2.855, 4.542, 16.187], [9.53, 8.482, 6.241], [0.432, 0.506, 7.57], [6.58, 5.996, 5.954], [1.726, 0.815, 5.292], [0.947, 8.137, 10.226], [4.114, 5.325, 6.888], [0.811, 6.047, 8.581], [7.326, 1.817, 5.616], [7.658, 7.674, 11.338], [4.074, 8.171, 13.316], [4.295, 1.645, 11.719], [4.584, 7.586, 11.883], [1.43, 6.865, 7.329], [4.311, 4.582, 11.144], [1.761, 5.754, 6.178], [7.333, 3.349, 10.736], [0.56, 4.13, 10.311], [8.563, 4.352, 5.346], [4.551, 5.952, 11.988], [5.712, 1.647, 7.73], [3.62, 8.006, 10.607], [5.797, 2.002, 6.159], [8.749, 8.664, 16.443], [2.737, 7.598, 7.959], [9.898, 2.016, 5.65], [8.201, 3.054, 21.895], [9.675, 10.053, 23.279], [6.785, 6.552, 17.83], [9.677, 3.053, 23.279], [1.838, 8.303, 22.176], [6.777, 8.232, 20.005], [0.471, 4.801, 23.647], [2.951, 6.553, 21.892], [4.218, 2.047, 15.271], [5.672, 6.555, 21.698], [8.53, 1.304, 23.708], [3.279, 4.803, 23.706], [8.199, 6.556, 21.896], [0.418, 0.05, 14.629], [5.32, 2.864, 19.577], [2.785, 8.21, 17.755], [0.47, 8.304, 23.65], [9.388, 6.403, 17.744], [5.671, 10.053, 21.698], [5.504, 10.136, 19.615], [5.624, 4.553, 16.016], [0.259, 6.544, 19.562], [0.424, 3.052, 21.691], [5.719, 1.303, 23.655], [2.953, 3.053, 21.891], [8.53, 8.305, 23.708], [4.425, 3.052, 23.282], [6.747, 10.067, 17.977], [7.088, 1.304, 22.183], [3.278, 1.304, 23.705], [4.264, 6.36, 17.715], [1.414, 9.757, 17.828], [7.09, 4.804, 22.182], [0.668, 2.262, 12.331], [5.495, 6.552, 19.58], [0.395, 9.916, 19.617], [0.422, 10.052, 21.692], [6.872, 4.979, 19.972], [0.422, 6.554, 21.693], [8.531, 4.806, 23.707], [8.094, 8.427, 18.276], [7.086, 8.305, 22.185], [1.84, 4.802, 22.176], [1.149, 1.292, 19.981], [2.925, 4.836, 18.416], [8.152, 4.543, 18.38], [9.624, 4.863, 19.762], [4.422, 10.053, 23.282], [1.594, 8.289, 20.044], [6.702, 2.99, 18.135], [4.331, 4.882, 19.878], [7.881, 1.324, 17.709], [1.839, 1.304, 22.175], [9.675, 6.554, 23.279], [9.172, 2.598, 14.128], [5.719, 4.802, 23.652], [9.563, 8.169, 19.66], [4.422, 6.552, 23.282], [5.674, 3.052, 21.697], [10.416, 9.725, 16.367], [9.263, 10.289, 18.459], [9.498, 1.186, 16.423], [3.277, 8.303, 23.704], [4.297, 8.483, 19.113], [0.47, 1.304, 23.647], [6.842, 1.262, 20.04], [1.641, 4.756, 20.063], [9.085, 2.623, 18.787], [0.317, 3.109, 19.586], [2.95, 10.054, 21.892], [8.199, 10.054, 21.895], [5.718, 8.303, 23.657], [7.324, 4.443, 13.91], [1.144, 3.698, 17.792], [4.053, 3.227, 17.974], [5.597, 6.193, 16.473], [7.755, 6.229, 12.03], [10.381, 1.669, 14.89], [8.586, 5.567, 13.4], [5.72, 7.355, 15.232], [4.279, 3.417, 16.208], [6.928, 1.794, 15.571], [0.726, 7.89, 16.045], [10.181, 3.592, 11.743], [5.447, 9.936, 14.793], [1.233, 2.664, 15.324], [1.72, 6.527, 18.136], [8.456, 4.031, 16.482], [4.297, 1.147, 19.564], [7.812, 3.242, 15.07], [8.515, 2.972, 11.781], [8.84, 6.685, 14.721], [10.0, 6.645, 16.034], [5.464, 1.138, 14.548], [3.548, 8.526, 16.002]]}, "structure_after_r2SCAN": {"cell_angstrom": [10.5, 10.5, 29.0], "elements": "O O O Si O Si Si Si Si O O O Si O O Si O O Si O Si O O Si O Si O Si O Si O O O O O Si O O Si O Si O O O O O O Si O O O O O O O Si O Si Si Si Si O Si O O O O O Si O O O O Hf O Hf Hf O O O O O O O O O Hf Hf O O O Hf O Hf O O O O Hf O Hf O O O Hf O Hf Hf O O O O Hf Hf Hf O Hf Hf O Hf O O O Hf Hf Hf O O O Hf O Hf O O O O O O O O Hf O O O O O O Ge O Ge Ge O Al O O Ge O O O O O Ge O O Ge Al O", "tags": "10100111100101111100001100001000111111010101001000010001111010110101010022122122122221112121112222212211211121221221111211112212122111212111122211111111111111111111111", "positions_angstrom": [[3.094, 5.015, 10.111], [8.64, 5.703, 7.572], [2.435, 9.87, 9.133], [5.654, 4.928, 6.762], [6.681, 10.021, 8.872], [6.062, 1.023, 9.17], [1.28, 3.77, 16.087], [4.622, 8.422, 14.755], [1.65, 4.781, 9.317], [6.353, 4.644, 8.209], [8.553, 8.902, 7.454], [10.104, 4.905, 12.794], [1.719, 0.686, 8.553], [9.087, 8.352, 11.793], [5.88, 3.996, 10.882], [10.255, 9.068, 10.866], [4.806, 1.112, 10.203], [0.515, 10.207, 11.708], [2.967, 1.622, 5.984], [2.766, 3.223, 5.673], [8.082, 9.222, 8.951], [2.188, 3.916, 8.042], [7.737, 7.798, 9.706], [1.393, 1.035, 11.462], [8.873, 7.211, 5.425], [7.969, 4.474, 8.419], [9.904, 9.843, 5.413], [2.728, 4.519, 6.627], [0.302, 4.906, 15.583], [0.227, 0.651, 5.954], [0.451, 7.987, 6.795], [4.494, 1.259, 5.491], [3.749, 3.152, 11.769], [9.357, 9.846, 9.733], [8.246, 4.46, 9.955], [2.452, 8.313, 9.49], [1.331, 1.505, 9.894], [6.122, 8.118, 11.691], [8.563, 2.838, 6.031], [2.902, 0.764, 11.961], [8.208, 5.837, 6.001], [7.196, 1.951, 9.86], [2.876, 1.287, 7.578], [5.429, 1.309, 12.794], [8.455, 3.114, 7.645], [5.592, 3.574, 5.897], [2.81, 4.318, 16.127], [9.53, 8.482, 6.241], [0.432, 0.506, 7.57], [6.58, 5.996, 5.954], [1.726, 0.815, 5.292], [0.948, 8.123, 10.22], [4.114, 5.325, 6.888], [0.811, 6.047, 8.581], [7.326, 1.817, 5.616], [7.657, 7.638, 11.322], [4.028, 8.102, 13.271], [4.291, 1.587, 11.7], [4.584, 7.539, 11.84], [1.43, 6.865, 7.329], [4.32, 4.532, 11.129], [1.761, 5.754, 6.178], [7.34, 3.311, 10.712], [0.549, 4.107, 10.289], [8.563, 4.352, 5.346], [4.569, 5.91, 11.957], [5.712, 1.647, 7.73], [3.626, 7.98, 10.58], [5.797, 2.002, 6.159], [8.678, 8.511, 16.39], [2.737, 7.598, 7.959], [9.898, 2.016, 5.65], [8.088, 2.842, 21.823], [9.562, 9.841, 23.208], [6.712, 6.369, 17.762], [9.563, 2.841, 23.208], [1.724, 8.091, 22.105], [6.69, 8.039, 19.944], [0.358, 4.589, 23.576], [2.837, 6.341, 21.82], [4.176, 1.808, 15.261], [5.558, 6.343, 21.626], [8.416, 1.092, 23.636], [3.165, 4.591, 23.634], [8.086, 6.344, 21.824], [0.338, -0.161, 14.53], [5.243, 2.658, 19.512], [2.706, 8.008, 17.676], [0.357, 8.092, 23.578], [9.343, 6.184, 17.674], [5.557, 9.841, 21.627], [5.411, 9.94, 19.543], [5.57, 4.352, 15.983], [0.176, 6.337, 19.481], [0.311, 2.84, 21.62], [5.606, 1.09, 23.583], [2.84, 2.841, 21.82], [8.417, 8.093, 23.637], [4.311, 2.84, 23.21], [6.67, 9.897, 17.914], [6.975, 1.092, 22.112], [3.164, 1.092, 23.633], [4.188, 6.167, 17.63], [1.338, 9.553, 17.753], [6.976, 4.592, 22.11], [0.679, 2.228, 12.333], [5.418, 6.359, 19.503], [0.322, 9.717, 19.535], [0.308, 9.84, 21.621], [6.783, 4.77, 19.9], [0.309, 6.342, 21.621], [8.418, 4.594, 23.636], [8.018, 8.27, 18.203], [6.973, 8.092, 22.113], [1.727, 4.589, 22.105], [1.07, 1.086, 19.926], [2.858, 4.632, 18.345], [8.08, 4.324, 18.324], [9.549, 4.648, 19.7], [4.308, 9.84, 23.211], [1.508, 8.082, 19.976], [6.632, 2.774, 18.081], [4.244, 4.702, 19.813], [7.832, 1.134, 17.603], [1.725, 1.091, 22.104], [9.562, 6.342, 23.208], [9.14, 2.433, 14.078], [5.606, 4.59, 23.58], [9.492, 7.97, 19.576], [4.309, 6.34, 23.21], [5.561, 2.84, 21.626], [10.367, 9.507, 16.264], [9.181, 10.11, 18.421], [9.476, 0.984, 16.36], [3.164, 8.091, 23.632], [4.214, 8.285, 19.041], [0.357, 1.092, 23.576], [6.747, 1.055, 19.994], [1.562, 4.538, 19.989], [9.022, 2.414, 18.714], [0.246, 2.9, 19.51], [2.836, 9.841, 21.821], [8.086, 9.842, 21.824], [5.605, 8.091, 23.585], [7.281, 4.307, 13.863], [1.09, 3.466, 17.717], [3.985, 3.014, 17.922], [5.53, 5.998, 16.407], [7.723, 6.181, 12.007], [10.332, 1.468, 14.81], [8.531, 5.45, 13.346], [5.622, 7.147, 15.159], [4.236, 3.198, 16.161], [6.896, 1.631, 15.509], [0.675, 7.66, 15.994], [10.186, 3.54, 11.704], [5.469, 9.754, 14.813], [1.209, 2.41, 15.266], [1.655, 6.319, 18.076], [8.41, 3.812, 16.437], [4.205, 0.952, 19.539], [7.778, 3.08, 14.99], [8.519, 2.931, 11.761], [8.778, 6.509, 14.72], [9.978, 6.386, 15.981], [5.435, 0.948, 14.507], [3.492, 8.382, 15.948]]}, "run_times": ["melt and quench of 2 cells with the learned potential PET-MAD, 64 runs (167 atoms): 1,915 to 5,042 s each on 4 vCPUs (AMD EPYC, Intel Xeon).", "r²SCAN relaxation, 128 runs (167 atoms): 102 to 1,306 s each on 16 vCPUs (AMD EPYC, Intel Xeon).", "HSE06 single point, 4 runs (167 atoms): 376 to 426 s each on 16 vCPUs (AMD EPYC)."]}